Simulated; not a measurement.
{"formula": "MoGe", "space_group": "P2_13", "property": "orbital make-up of the electronic states", "method": {"name": "r²SCAN, with Löwdin's projections of the states", "program": "our DFT code", "known_error": "In our tests on 61 crystals, our DFT code and VASP agreed within 0.05 eV on a centre and 1 point on a share nine times in ten, but another choice of orbitals often changes a share by 10 to 60% of itself, and typically moves a centre by 0.1 eV, or by 0.3 for an early metal's d and 0.7 for a metal's p."}, "notes": ["Our DFT code projects the states on free atoms' orbitals, made orthogonal by Löwdin's method, and our own script averages over energy, so counts and shares are approximate.", "A shell's centre is the mean energy of the middle 80% of its filled states, over all its element's atoms, and its marks are the means around their 10% and 90% points. Its count includes its share of the bonds, so a formally empty shell has one too.", "Energies are from the Fermi level, and states are counted down to −17 eV. A shell may have gaps between its marks, so its centre is a mean and needn't be a level. Weight in a distant band can pull a mark far out, and the centre too.", "Densities of states are of both spins, and are converged to about 5%, except beside narrow peaks and in dips. Those at the Fermi level are averaged over about 0.1 eV, so beside a steep edge they take in its tail.", "The rest of the states lies in shells that aren't named, such as most elements' outer s, or in no orbital, as between the atoms. Most metals' empty p shells aren't projected on, so their neighbours' counts and shares take in part of that weight."], "structure": {"cell": {"a": 4.971}, "sites": [["Mo", "4a", 0.1138, 0.1138, 0.1138], ["Ge", "4a", 0.4028, 0.4028, 0.4028]], "relaxed_in": "r²SCAN", "starting_structure": "a calculated one from the Alexandria database"}, "values": {"filled_shells": {"Mo 4d": {"electrons_per_atom": 5.4, "centre_eV": -2.63, "lower_mark_eV": -6.3, "upper_mark_eV": -0.5}, "Ge 4s": {"electrons_per_atom": 1.3, "centre_eV": -9.27, "lower_mark_eV": -11.3, "upper_mark_eV": -4.6}, "Ge 4p": {"electrons_per_atom": 2.7, "centre_eV": -3.78, "lower_mark_eV": -7.5, "upper_mark_eV": -1.4}}, "states_at_the_fermi_level_per_eV_per_atom": 0.67, "mean_states_per_eV_per_atom_in_ranges_from_the_fermi_level": {"−1.5 to 0 eV": 0.58, "−0.3 to 0 eV": 0.66, "0 to 0.3 eV": 0.73, "0 to 1.5 eV": 0.67}, "shares_at_the_fermi_level_percent": {"Mo 4d": 88, "Ge 4p": 8, "Ge 4s": 2, "the rest": 3}, "states_at_the_fermi_level_per_eV_per_atom_of_its_element": {"Mo 4d": 1.18, "Ge 4s": 0.025, "Ge 4p": 0.1}}, "ground_state": {"method": "r²SCAN", "program": "our DFT code", "energy_above_hull_meV_per_atom": 73, "magnetic_order": "none"}, "notes_on_the_results": {"notes": ["Within 1.5 eV of the Fermi level the density of states, per eV and atom and averaged over about 0.1 eV, is highest (0.82) at −1.40 eV. Within 1.5 eV of the Fermi level it is lowest (0.22) at the upper end of that range."]}, "run_times": {"this_property": ["Our DFT code, r²SCAN single point with density of states (8 atoms, 7×7×7 k-mesh, 13×13×13 k-mesh for the density of states): 39 s on 4 vCPUs (AMD EPYC)."]}}